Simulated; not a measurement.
{"formula": "LaAuSe2", "space_group": "Pbcm", "property": "band gap", "method": {"name": "HSE06, without phonons or spin–orbit coupling, but for the values that name the coupling", "program": "dft", "known_error": "In our tests on 150 semiconductors to which it gave 1 to 4 eV, HSE06 missed the measured gap by 0.3 eV on average, and was up to about 1 eV too narrow in ionic ones."}, "notes": ["The change that spin–orbit coupling makes to the gap is from HSE06 made self-consistent with it.", "In our tests on 16 gaps under 4 eV, HSE06 with the coupling was 0.2 eV narrower than measured on average, and it can be 1 eV narrower in an ionic crystal.", "Coordinates of k are in the reciprocal axes of the conventional cell."], "values": {"band_gap_eV": 1.83, "gap_type": "indirect", "valence_top_at": "zone-boundary point k = (0.5, 0, 0)", "conduction_bottom_at": "zone-boundary point k = (0, 0, 0.5)", "least_direct_gap_eV": 1.97, "least_direct_gap_at": "zone-boundary point k = (0.5, 0, 0)", "band_gap_with_spin_orbit_eV": 1.77, "least_direct_gap_with_spin_orbit_eV": 1.93}, "structure": {"cell": {"a": 6.462, "b": 7.595, "c": 8.062}, "sites": [["La", "4d", 0.1686, 0.0393, 0.25], ["Au", "4c", 0.4946, 0.25, 0], ["Se", "4c", 0.9161, 0.25, 0], ["Se", "4d", 0.3746, 0.4167, 0.25]], "relaxed_in": "r²SCAN+rVV10", "starting_structure": "a calculated one from the Alexandria database"}, "ground_state": {"method": "r²SCAN+rVV10", "program": "dft", "energy_above_hull_meV_per_atom": 52, "band_gap_eV": 1.35, "band_gap_with_spin_orbit_eV": 1.3, "magnetic_order": "none"}, "run_times": {"this_property": ["HSE06 single point with band energies (16 atoms, 54 k-points, bands at 8 k-points): 35 s on 32 vCPUs (AMD EPYC).", "HSE06 single point with band energies (16 atoms, 12 k-points, bands at 3 k-points): 21 s on 16 vCPUs (AMD EPYC).", "HSE06+SOC single point with band energies (16 atoms, 12 k-points, bands at 3 k-points): 72 s on 32 vCPUs (AMD EPYC).", "Together these used 63 vCPU-minutes."]}}